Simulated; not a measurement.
{"formula": "Sr4CoNbO8", "space_group": "Cmmm", "property": "band gap", "method": {"name": "HSE06, without phonons or spin–orbit coupling, but for the values that name the coupling", "program": "dft", "known_error": "In our tests on eight compounds of Cr, Fe, Co or Ni without moments, HSE06's gap was always wider than the measured one, by 0.5 to 2.3 eV, about as much as it lay above plain r²SCAN's."}, "notes": ["If this gap lies between the filled and the empty d levels of Co, HSE06 may overstate it, since in pyrite it sets such levels over 1 eV farther apart than GW does (Zhang and Jiang, 2021, Front. Chem. 9, 747972).", "Coordinates of k are in the reciprocal axes of the conventional cell."], "values": {"band_gap_eV": 3.64, "gap_type": "direct", "valence_top_at": "zone-boundary point k = (0, 1, 0)", "conduction_bottom_at": "zone-boundary point k = (0, 1, 0)", "least_direct_gap_eV": 3.64, "band_gap_with_spin_orbit_eV": 3.62}, "structure": {"cell": {"a": 5.456, "b": 12.669, "c": 5.439}, "sites": [["Sr", "4i", 0, 0.3515, 0], ["Sr", "4j", 0, 0.1442, 0.5], ["Co", "2a", 0, 0, 0], ["Nb", "2c", 0.5, 0, 0.5], ["O", "4i", 0, 0.1575, 0], ["O", "4j", 0, 0.3399, 0.5], ["O", "8o", 0.2467, 0, 0.2468]], "relaxed_in": "r²SCAN+U (U = 2.3 eV on Co)", "starting_structure": "a calculated one from the Materials Project"}, "ground_state": {"method": "r²SCAN+U", "program": "dft", "energy_above_hull_meV_per_atom": 0, "band_gap_eV": 2.32, "magnetic_order": "none"}, "notes_on_the_results": {"notes": ["The gap with spin–orbit coupling is HSE06's, less the 0.02 eV that the coupling takes from the gap in r²SCAN on this structure."]}, "run_times": {"this_property": ["HSE06 single point with band energies (14 atoms, 75 k-points, bands at 5 k-points): 30 s on 16 vCPUs (AMD EPYC).", "r²SCAN single point, 2 runs (14 atoms): 7 s (75 k-points) and 12 s (200 k-points) on 4 vCPUs (AMD EPYC).", "r²SCAN single point with band energies, 2 runs (14 atoms, 75 k-points): 11 s (bands at 4 k-points) and 21 s (bands at 62 k-points) on 4 vCPUs (AMD EPYC).", "r²SCAN+SOC single point with band energies (14 atoms, 75 k-points, with a search for the band edges over many further k-points): 12 s on 16 vCPUs (AMD EPYC).", "Together these used 15 vCPU-minutes.", "Of these, the runs added for a hybrid functional (methods run: HSE06) used 8.0 vCPU-minutes.", "Of these, the runs added for a study of the band edges with spin–orbit coupling (methods run: r²SCAN, r²SCAN+SOC) used 6.6 vCPU-minutes.", "A calculation may also rest on runs that weren't added for it."]}}